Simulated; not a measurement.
{"formula": "Sr3Pt2Sn3", "space_group": "C2/m", "property": "electric field gradients and quadrupole couplings", "method": {"name": "r²SCAN", "program": "dft", "known_error": "These runs use's own PAW data, which differ from the ground state's."}, "notes": ["The gradients are for atoms at rest. Vzz is the tensor's principal value of largest size. A coupling is the size of eQVzz/h, for the isotope's tabulated quadrupole moment Q (Stone, IAEA, INDC(NDS)-0833, 2021). A site's number counts its element's sites in the structure's order.", "Spin–orbit coupling is left out, which can move the gradients at and beside Pt and Sn. In our tests it moved some heavy elements' by next to nothing, and Bi's in Bi₂Se₃ by over half.", "We haven't compared a gradient at Pt with measurement, so the known error doesn't cover it."], "caution": "Some of these results are doubtful; see the notes after them.", "values": {"sites": {"Sr1": {"Vzz_1e21_V_per_m2": 3.73, "asymmetry": 0.22, "isotope": "87Sr", "quadrupole_coupling_size_MHz": 27.5, "highest_NQR_line_MHz": 4.57}, "Sr2": {"Vzz_1e21_V_per_m2": -5.23, "asymmetry": 0.07, "isotope": "87Sr", "quadrupole_coupling_size_MHz": 38.6, "highest_NQR_line_MHz": 6.43}, "Pt": {"Vzz_1e21_V_per_m2": 36.7, "asymmetry": 0.46, "Vzz_axis": "towards a neighbouring Sr"}, "Sn1": {"Vzz_1e21_V_per_m2": -23.3, "asymmetry": 0.81}, "Sn2": {"Vzz_1e21_V_per_m2": 17.8, "asymmetry": 0.79}}}, "structure": {"cell": {"a": 17.539, "b": 4.649, "c": 5.689, "beta": 101.96}, "sites": [["Sr", "2a", 0, 0, 0], ["Sr", "4i", 0.1581, 0, 0.5702], ["Pt", "4i", 0.217, 0, 0.0964], ["Sn", "2d", 0, 0.5, 0.5], ["Sn", "4i", 0.3569, 0, 0.9392]], "relaxed_in": "r²SCAN", "starting_structure": "a calculated one from the Alexandria database"}, "ground_state": {"method": "r²SCAN", "program": "dft", "energy_above_hull_meV_per_atom": 80, "magnetic_order": "none"}, "notes_on_the_results": {"notes": ["By Löwdin's projections in the DFT code, Pt's d orbitals hold 9.11 electrons, and dxy + dx²−y² − (dxz + dyz)/2 − dz² is −0.15, with z along the axis of Vzz. These counts move charge from anions to cations, so they compare only between sites with like neighbours, and to about 0.03 electron. A positive imbalance makes Vzz more positive, but uneven p orbitals, which aren't counted, often outweigh it.", "The gradient at Pt is what is left of large parts that cancel.", "At Sr1, Sr2, Sn1 and Sn2, a coarser mesh of k-points may change the gradient by up to a quarter, or by 0.04 × 10²¹ V/m² where it is small.", "Where the asymmetry is near 1, Vzz's sign and axis say little.", "The remaining notes are on the crystal's structure and ground state.", "Another structure of this formula, one from Alexandria in space group Cmcm, lies 55 meV per atom below the crystal."]}, "run_times": {"this_property": ["r²SCAN single point with electric field gradients (8 atoms, 1,875 k-points): 2.5 min on 16 vCPUs (Intel Xeon).", "r²SCAN single point with electric field gradients on a coarser k-mesh as a check (8 atoms, 972 k-points): 2.0 min on 4 vCPUs (Intel Xeon).", "r²SCAN single point (8 atoms, 405 k-points): 16 s on 16 vCPUs (Intel Xeon).", "Together these used 53 vCPU-minutes."]}}